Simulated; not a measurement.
{"formula": "K2Ag2GeS4", "space_group": "Fddd", "property": "a calculation that gave no result", "of": {"calculation": "a search for hops in a learned potential", "settings": {"ion": "Ag", "by": "interstitial"}}, "method": {"name": "a search for hops in a learned potential, for the crystal as relaxed in r²SCAN", "program": "UPET 0.3.1, and the DFT code"}, "notes": ["The remaining notes are on the crystal's structure and ground state.", "The crystal's relaxation began in space group C2/c with 18 atoms in the primitive cell, and ended within 0.03 Å of the higher symmetry of space group Fddd.", "r²SCAN puts Cu's and Ag's filled d levels too high, so such a compound's gap is typically 0.6 to 1.1 eV too narrow, and can close."], "structure": {"origin_choice": 2, "cell": {"a": 6.378, "b": 13.378, "c": 21.075}, "sites": [["K", "16g", 0.125, 0.125, 0.3123], ["Ag", "16g", 0.125, 0.125, 0.5516], ["Ge", "8a", 0.125, 0.125, 0.125], ["S", "32h", 0.0668, 0.273, 0.4357]], "relaxed_in": "r²SCAN", "starting_structure": "a measured one from the Crystallography Open Database"}, "ground_state": {"method": "r²SCAN", "program": "dft", "energy_above_hull_meV_per_atom": 0, "magnetic_order": "none"}, "notes_on_the_results": {"notes": ["No barrier is given for interstitial Ag, since the search in the learned potential failed to reach the saddle of a hop that may decide the barrier, and a second search, in PET-OMat, gave no sound path either. So DFT had no sound path to calculate. The search ran in the learned potential PET-MAD, in a supercell of 54 atoms that repeats every 11.7 Å, with the crystal's lattice held. The interstitial and its saddles were then relaxed again in a cell of 324 atoms (21.1 Å), whose energies are given. The potential has no notion of charge. The interstitial can rest in several forms. Form A is at (0.13, 0.53, 0.13), with 2 S at 2.38 Å, 2 K at 3.26 Å, 2 Ge at 3.44 Å and 2 Ag at 2.74 Å. Form B, which is 0.05 eV higher, is a pair of Ag atoms 2.71 Å apart that share one Ag site. Form C, which is 0.06 eV higher, is a pair of Ag atoms 2.70 Å apart that share one Ag site. Form D, which is 0.13 eV higher, is at (0.37, 0.38, 0.20), with 2 S at 2.35 Å, 3 K at 3.10 to 3.52 Å and 1 Ag at 2.78 Å. Energies are counted from the interstitial's lowest form. The interstitial's lowest hops are one from form A to form B, in which 2 atoms move together, by 1.76 and 1.69 Å, with its saddle at 0.08 eV; one from form A to form B, in which 2 atoms move together, by 1.76 and 1.13 Å, at 0.08 eV; one from form A to form C, in which 2 atoms move together, by 1.73 and 1.11 Å, at 0.09 eV; one from form A to form C, in which 2 atoms move together, by 1.73 and 1.70 Å, at 0.09 eV; one from form B to form D, in which 2 atoms move together, by 1.10 and 1.03 Å, at 0.15 eV. Of 40 candidate hops, 21 were followed to a saddle, and 8 of those proved to be several hops in a row. The search dropped 2 of the 40 beforehand, for lying over about 5 eV halfway or for sliding to another resting place. As the potential relaxes them, without DFT, the hops that it followed to a saddle cross the crystal along [0 1 −1] at 0.34 eV, which is at best an upper limit. That figure doesn't count as a value. Halfway along, and roughly relaxed by the potential in the smaller cell, one hop whose saddle wasn't reached lies at 0.34 eV. The search broke down there, so that is no result. The search was then repeated with PET-OMat as the potential. As the potential relaxes them, without DFT, the hops that it followed to a saddle cross the crystal along [0 1 −1] at 0.37 eV, which is at best an upper limit. That figure doesn't count as a value. Halfway along, and roughly relaxed by the potential in the smaller cell, one hop whose saddle wasn't reached lies at 0.38 eV. The search broke down there, so that is no result. Every barrier, place, length and energy here, but the perfect crystal's, comes from structures that the learned potential relaxed and DFT didn't. Fixed settings of the search for hops, unless a run says otherwise: BFGS relaxes the defect's forms to 0.015 eV/Å or for 150 steps, whichever comes first. Each hop is first relaxed halfway along, in up to 5 of the roomiest ways past the atoms in between. Only hops that may bear on a barrier, and a few more, get a band, by one of those ways. Another way gets one only if its middle lies below that band's top, so a lower way can be missed. A band starts with 5 to 9 images between its ends, and has springs of 1 eV/Å² and the improved tangent. FIRE moves it to 0.3 eV/Å or for 25 steps, and then, with its top image climbing and looser limits for the others, to 0.04 eV/Å or for 80 steps. A band that passes a resting place is split there. A top image that hasn't settled is then moved on its own, by BFGS. A hop is given up if its ends relax to other places, if over 0.12 eV/Å is left on its top image, or if an atom jumps over 2.2 Å between images. In a larger cell BFGS relaxes each form and saddle to 0.01 eV/Å or for 110 steps, with a saddle kept from moving along its unstable mode, or along its band if none is found. It counts as lost there if its fastest atom's distance to one of its 4 nearest neighbours changes by over 0.3 Å. Any band still running 120 minutes into the search is stopped, and so is any relaxation at 180 minutes. Fixed settings of the denser bands in PET-MAD: up to 12 hops that still have no saddle, and may decide the easiest path or the barrier that was asked for, get such bands from two starts, and keep the lower. Those have 7 to 35 images between their ends, whatever number the run has set, and springs of 5 eV/Å². FIRE moves them whole for up to 250 steps, and only then do their top images climb, by BFGS. They are given up 220 minutes into the search, and in this potential the search's other two limits on time are 180 minutes longer than usual. Within one search, any second potential only recalculates the energies, with no atom moved, and its figures aren't given here."]}, "run_times": {"this_calculation": ["The learned potential PET-MAD, relaxations and nudged elastic bands for an interstitial's hops, then single points of the smaller cell in PET-OMat (55 atoms, at least 21 paths, minima and saddles relaxed again with 325 atoms): 17 min on 16 vCPUs (AMD EPYC).", "The learned potential PET-OMat, relaxations and nudged elastic bands for an interstitial's hops, then single points of the smaller cell in PET-MAD (55 atoms, at least 24 paths, minima and saddles relaxed again with 325 atoms): 69 min on 16 vCPUs (AMD EPYC).", "Together these used 23 vCPU-hours."]}}